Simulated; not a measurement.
{"title": "Al in place of Si, by its depth in Si(001)-2×1, strained by −1.5% in its plane", "sort": "surface segregation", "process": "epitaxy on Si from the vapour, or its doping, pretreatment or contamination", "equation": "Al (deep) + Si (shallow) → Al (shallow) + Si (deep)", "surface": "Si(001)-2×1, strained by −1.5% in its plane: rows of dimers, eight to a cell. It is clean.", "series": [{"series": "surface segregation, as the dopant changes (crystal: Si; face: (001)-2×1; cover: none; strain: strained by −1.5% in its plane)", "what_changes": "the dopant", "here": "Al"}, {"series": "surface segregation, as the strain changes (dopant: Al; crystal: Si; face: (001)-2×1; cover: none)", "what_changes": "the strain", "here": "strained by −1.5% in its plane"}, {"series": "surface segregation, as the cover changes (dopant: Al; crystal: Si; face: (001)-2×1; strain: strained by −1.5% in its plane)", "what_changes": "the cover", "here": "none"}], "method": {"slab": "The slab has 14 atomic layers, and was built, before its strain, at the bulk's r²SCAN+rVV10 lattice constants. Its lowest two layers are held, as is the underside's ending of H. The top's reconstruction and cover were chosen, and weren't tested against others. The dopant was relaxed from the lattice's sites. No other form, such as an interstitial, was searched for. For this record DFT relaxed all but the 64 held atoms of the slab's 256 (AlSi₂₂₃H₃₂), in a periodic cell of 15.14 by 15.14 Å at 90° (2.29 nm²) that is 32.5 Å high.", "dft": "Plane-wave PAW DFT in our DFT code, with a cutoff of 510 eV (around which the plane waves fade out), the single k-point (0.25, 0.25), Gaussian smearing of 0.02 eV and a dipole correction. Structures were converged on r²SCAN+rVV10's own forces, to 0.03 eV/Å unless a doubt says otherwise, by our optimiser, in which a learned potential only chooses the next point. Each energy is then a single point with a search for lower electronic states, magnetic ones included. The values in HSE06-D3(BJ), rev-vdW-DF2 and RPBE are such single points on r²SCAN+rVV10's structures, and not those methods' own minima or saddles. RPBE has no dispersion term, so can put a state that dispersion binds, as it does a large adsorbed molecule, far too high.", "search": "Each slab was relaxed by DFT from the built lattice, with no search for rebuilt forms, so a lower form may exist.", "warnings": "The optimiser's points go through the program's interface for dynamics, which can warn of a trajectory's energy whenever the search jumps to an unrelated structure. A real change of electronic state at a given structure shows against its single point, and is then listed as a doubt."}, "known_errors": ["This sort of step missed our check against measurements. Against 6 measured segregation enthalpies on Si(001) and Ge(001), r²SCAN+rVV10 was off by 0.29 eV on average (53% of their mean size), and too low in 4. On the same structures the error was 0.30 eV (53%) in HSE06-D3(BJ), 0.26 eV (47%) in rev-vdW-DF2, 0.28 eV (51%) in RPBE. Of 9 differences over 0.3 eV between those cases, r²SCAN+rVV10 had the right sign in 8, and was off by 0.39 eV (72%) on average. The references are all one laboratory's, from growth that may not have reached equilibrium, and no compound was checked.", "On our structures, mostly of non-metals, VASP's single points repeated 133 of r²SCAN+rVV10's barriers to 0.008 eV on average (1% of their mean size), and 159 reaction energies to 0.012 eV (1%). A finer k-mesh moved such values by under 0.01 eV on average (under 1%), and by 0.17 eV at most.", "Segregation energies can depend more on the k-mesh than that average, where the dopant gives a carrier. A dopant can also give its carrier to the surface's own states, and its energy then needn't have levelled off by the deep reference's layer.", "Energies are electronic ones, extrapolated to no smearing, with no zero-point, thermal or entropy terms and no spin–orbit coupling. They hold for this slab and coverage, and the slab's size wasn't varied for this case."], "doubts": ["Some of these results are doubtful; see the notes after them."], "values": [{"quantity": "segregation energy to the top atomic layer", "definition": "The neutral slab's energy with the Al atom there, less that with it in the ninth atomic layer, so it's negative where the shallower site is favoured. There is one Al atom to 229 Å² of the face, so neither state is the dilute bulk's. A state whose carrier was spread out was also relaxed from the structure and moments of one in which it's trapped.", "eV": {"r²SCAN+rVV10": -1.27, "HSE06-D3(BJ)": -1.43, "rev-vdW-DF2": -1.0, "RPBE": -0.96}, "agreement": "The slab's 3 methods with dispersion agree on the sign, and span 0.43 eV, or 34% of r²SCAN+rVV10's value. RPBE, without dispersion, has the same sign as r²SCAN+rVV10."}, {"quantity": "segregation energy to the second atomic layer", "definition": "As for the value before, at this site.", "eV": {"r²SCAN+rVV10": -0.74, "HSE06-D3(BJ)": -0.86, "rev-vdW-DF2": -0.54, "RPBE": -0.52}, "agreement": "The slab's 3 methods with dispersion agree on the sign, and span 0.32 eV, or 43% of r²SCAN+rVV10's value. RPBE, without dispersion, has the same sign as r²SCAN+rVV10."}, {"quantity": "segregation energy to the third atomic layer (between the dimer rows)", "definition": "As for the value before, at this site.", "eV": {"r²SCAN+rVV10": -0.44, "HSE06-D3(BJ)": -0.61, "rev-vdW-DF2": -0.29, "RPBE": -0.25}, "agreement": "The slab's 3 methods with dispersion agree on the sign, and span 0.32 eV, or 73% of r²SCAN+rVV10's value. RPBE, without dispersion, has the same sign as r²SCAN+rVV10."}, {"quantity": "segregation energy to the third atomic layer (under a dimer row)", "definition": "As for the value before, at this site.", "eV": {"r²SCAN+rVV10": -0.86, "HSE06-D3(BJ)": -0.91, "rev-vdW-DF2": -0.63, "RPBE": -0.62}, "agreement": "The slab's 3 methods with dispersion agree on the sign, and span 0.28 eV, or 33% of r²SCAN+rVV10's value. RPBE, without dispersion, has the same sign as r²SCAN+rVV10."}, {"quantity": "segregation energy to the fourth atomic layer (between the dimer rows)", "definition": "As for the value before, at this site.", "eV": {"r²SCAN+rVV10": -0.23, "HSE06-D3(BJ)": -0.25, "rev-vdW-DF2": -0.19, "RPBE": -0.17}, "agreement": "The slab's 3 methods with dispersion agree on the sign, and span 0.06 eV, or 26% of r²SCAN+rVV10's value. RPBE, without dispersion, has the same sign as r²SCAN+rVV10."}, {"quantity": "segregation energy to the fourth atomic layer (under a dimer row)", "definition": "As for the value before, at this site.", "eV": {"r²SCAN+rVV10": -0.33, "HSE06-D3(BJ)": -0.35, "rev-vdW-DF2": -0.17, "RPBE": -0.16}, "agreement": "The slab's 3 methods with dispersion agree on the sign, and span 0.18 eV, or 55% of r²SCAN+rVV10's value. RPBE, without dispersion, has the same sign as r²SCAN+rVV10."}, {"quantity": "segregation energy to the sixth atomic layer", "definition": "As for the value before, at this site.", "eV": {"r²SCAN+rVV10": -0.05, "HSE06-D3(BJ)": -0.06, "rev-vdW-DF2": -0.03, "RPBE": -0.03}, "agreement": "The slab's 3 methods with dispersion agree on the sign, and span 0.03 eV."}], "notes": ["HSE06-D3(BJ)'s values are less sure, since the program warned of the state “Al in the top atomic layer”, the state “Al in the second atomic layer”, the state “Al in the third atomic layer (between the dimer rows)”, the state “Al in the third atomic layer (under a dimer row)”, the state “Al in the fourth atomic layer (between the dimer rows)”, the state “Al in the fourth atomic layer (under a dimer row)”, the state “Al in the sixth atomic layer” and the state “Al in the ninth atomic layer” (dispersion reference change, gap may close)."], "states": {"about": "All of these are r²SCAN+rVV10's, unless a key names another method. An atom's number is its place in the cell, and a bonded neighbour is any atom within about 1.3 times the sum of the covalent radii, which at a saddle can be a mere contact. Bader's charges are left out where their basins were doubtful, and on a slab with covalent bonds between like atoms, where their signs can mislead. Löwdin's are on another scale, and are too positive by the electrons that their orbitals miss, as their mean shows. Atoms' moments are Hirshfeld's. A slab's gap and edges are those of the whole thin slab at its k-points, surface states and underside included, so they aren't the material's own. Those points omit Γ, so they can overstate even the slab's gap, and serve only to compare states. The dipole is the whole cell's, and is positive where its positive end is on top.", "each": [{"state": "Al in the top atomic layer", "formula": "AlSi₂₂₃H₃₂", "forms_relaxed_by_dft": 2, "bonded_neighbours_Å": {"Al11": "Si27 2.40, Si23 2.40, Si12 2.41"}, "loewdin_charges_e": {"Al11": 0.32, "mean of all atoms": 0.04}, "moments_muB": {"cell": 1.0, "Si12": 0.57}, "gap_eV": {"r²SCAN+rVV10": 0.64, "HSE06-D3(BJ)": 1.02}, "band_edges_from_the_vacuum_eV": {"r²SCAN+rVV10": {"highest_filled": -5.18, "lowest_empty": -4.54}, "HSE06-D3(BJ)": {"highest_filled": -5.35, "lowest_empty": -4.33}}, "dipole_e_Å": -0.18, "positions_Å": "Al11 8.59 7.57 24.47; Si12 10.99 7.57 24.77; Si23 7.60 5.62 23.50; Si27 7.60 9.52 23.50"}, {"state": "Al in the second atomic layer", "formula": "AlSi₂₂₃H₃₂", "forms_relaxed_by_dft": 4, "bonded_neighbours_Å": {"Al23": "Si11 2.36, Si7 2.41, Si38 2.44, Si39 2.66"}, "loewdin_charges_e": {"Al23": 0.14, "mean of all atoms": 0.04}, "moments_muB": {"cell": 1.0, "Si12": 0.5}, "gap_eV": {"r²SCAN+rVV10": 0.6, "HSE06-D3(BJ)": 0.93}, "band_edges_from_the_vacuum_eV": {"r²SCAN+rVV10": {"highest_filled": -5.25, "lowest_empty": -4.65}, "HSE06-D3(BJ)": {"highest_filled": -5.42, "lowest_empty": -4.49}}, "dipole_e_Å": -0.23, "positions_Å": "Si7 8.22 3.41 25.20; Si11 8.39 7.35 24.22; Al23 7.46 5.22 23.81; Si38 5.64 5.60 22.23; Si39 9.45 5.88 22.17"}, {"state": "Al in the third atomic layer (between the dimer rows)", "formula": "AlSi₂₂₃H₃₂", "forms_relaxed_by_dft": 2, "bonded_neighbours_Å": {"Al38": "Si22 2.42, Si23 2.42, Si58 2.42, Si54 2.43"}, "loewdin_charges_e": {"Al38": 0.04, "mean of all atoms": 0.04}, "moments_muB": {"cell": 1.0, "Si7": 0.46}, "gap_eV": {"r²SCAN+rVV10": 0.3, "HSE06-D3(BJ)": 0.59}, "band_edges_from_the_vacuum_eV": {"r²SCAN+rVV10": {"highest_filled": -5.17, "lowest_empty": -4.87}, "HSE06-D3(BJ)": {"highest_filled": -5.33, "lowest_empty": -4.74}}, "dipole_e_Å": -0.12, "positions_Å": "Si22 3.63 5.85 23.69; Si23 7.63 5.67 23.62; Al38 5.60 5.70 22.29; Si54 5.64 3.77 20.81; Si58 5.70 7.61 20.81"}, {"state": "Al in the third atomic layer (under a dimer row)", "formula": "AlSi₂₂₃H₃₂", "forms_relaxed_by_dft": 2, "bonded_neighbours_Å": {"Al39": "Si59 2.43, Si55 2.49, Si23 2.57, Si24 2.57, Si12 2.81, Si7 2.95"}, "loewdin_charges_e": {"Al39": 0.14, "mean of all atoms": 0.04}, "moments_muB": {"cell": 1.0, "Si11": 0.38}, "gap_eV": {"r²SCAN+rVV10": 0.51, "HSE06-D3(BJ)": 0.77}, "band_edges_from_the_vacuum_eV": {"r²SCAN+rVV10": {"highest_filled": -5.12, "lowest_empty": -4.61}, "HSE06-D3(BJ)": {"highest_filled": -5.22, "lowest_empty": -4.45}}, "dipole_e_Å": -0.18, "positions_Å": "Si7 8.54 3.80 24.27; Si12 10.62 7.42 24.24; Si23 7.36 5.66 23.80; Si24 11.49 5.41 23.75; Al39 9.42 5.79 22.28; Si55 9.52 3.87 20.70; Si59 9.40 7.57 20.63"}, {"state": "Al in the fourth atomic layer (between the dimer rows)", "formula": "AlSi₂₂₃H₃₂", "forms_relaxed_by_dft": 3, "bonded_neighbours_Å": {"Al58": "Si75 2.42, Si38 2.43, Si42 2.43, Si74 2.44"}, "loewdin_charges_e": {"Al58": 0.06, "mean of all atoms": 0.04}, "gap_eV": {"r²SCAN+rVV10": 0.02, "HSE06-D3(BJ)": 0.11}, "band_edges_from_the_vacuum_eV": {"HSE06-D3(BJ)": {"highest_filled": -5.44, "lowest_empty": -5.32}}, "dipole_e_Å": -0.37, "positions_Å": "Si38 5.69 5.63 22.34; Si42 5.68 9.52 22.34; Al58 5.73 7.57 20.89; Si74 3.85 7.58 19.33; Si75 7.57 7.57 19.32"}, {"state": "Al in the fourth atomic layer (under a dimer row)", "formula": "AlSi₂₂₃H₃₂", "forms_relaxed_by_dft": 2, "bonded_neighbours_Å": {"Al59": "Si76 2.41, Si39 2.41, Si75 2.43, Si43 2.64"}, "loewdin_charges_e": {"Al59": 0.1, "mean of all atoms": 0.04}, "moments_muB": {"cell": 1.0, "Si11": 0.28, "Si15": 0.15}, "gap_eV": {"r²SCAN+rVV10": 0.35, "HSE06-D3(BJ)": 0.55}, "band_edges_from_the_vacuum_eV": {"r²SCAN+rVV10": {"highest_filled": -4.93, "lowest_empty": -4.58}, "HSE06-D3(BJ)": {"highest_filled": -4.92, "lowest_empty": -4.38}}, "dipole_e_Å": -0.17, "positions_Å": "Si39 9.44 5.70 22.12; Si43 9.49 9.95 22.30; Al59 9.51 7.75 20.84; Si75 7.54 7.63 19.42; Si76 11.45 7.62 19.41"}, {"state": "Al in the sixth atomic layer", "formula": "AlSi₂₂₃H₃₂", "forms_relaxed_by_dft": 3, "bonded_neighbours_Å": {"Al87": "Si71 2.40, Si102 2.41, Si103 2.41, Si75 2.42"}, "loewdin_charges_e": {"Al87": 0.05, "mean of all atoms": 0.04}, "moments_muB": {"cell": 0.96}, "gap_eV": {"r²SCAN+rVV10": 0.06, "HSE06-D3(BJ)": 0.17}, "band_edges_from_the_vacuum_eV": {"HSE06-D3(BJ)": {"highest_filled": -5.39, "lowest_empty": -5.23}}, "dipole_e_Å": -0.25, "positions_Å": "Si71 7.54 3.74 19.42; Si75 7.45 7.62 19.42; Al87 7.54 5.67 17.99; Si102 5.64 5.69 16.53; Si103 9.51 5.67 16.60"}, {"state": "Al in the ninth atomic layer", "formula": "AlSi₂₂₃H₃₂", "forms_relaxed_by_dft": 3, "bonded_neighbours_Å": {"Al139": "Si122 2.40, Si123 2.40, Si151 2.41, Si155 2.41"}, "loewdin_charges_e": {"Al139": 0.05, "mean of all atoms": 0.04}, "moments_muB": {"cell": 0.84}, "gap_eV": {"r²SCAN+rVV10": 0.04, "HSE06-D3(BJ)": 0.14}, "band_edges_from_the_vacuum_eV": {"HSE06-D3(BJ)": {"highest_filled": -5.4, "lowest_empty": -5.27}}, "dipole_e_Å": -0.17, "positions_Å": "Si122 5.62 7.59 15.25; Si123 9.51 7.56 15.31; Al139 7.59 7.57 13.87; Si151 7.59 5.64 12.43; Si155 7.57 9.50 12.43"}]}, "notes_on_the_results": {"doubts": ["In the deep reference the dopant's carrier is spread out, while with the dopant in some shallower sites it's trapped on one other atom. Those values include that trapping, which a hybrid tends to favour.", "As DFT relaxed the state “Al in the second atomic layer”, Si11–Si39 formed.", "As DFT relaxed the state “Al in the fourth atomic layer (under a dimer row)”, Si15–Si43 formed.", "The slab is bonded otherwise in the state “Al in the third atomic layer (under a dimer row)” than in “Al in the ninth atomic layer” (Si12–Al39 formed), so the energy between them includes that rebuilding.", "The slab is bonded otherwise in the state “Al in the fourth atomic layer (under a dimer row)” than in “Al in the ninth atomic layer” (Si15–Si43 formed), so the energy between them includes that rebuilding."]}, "run_times": ["a run of our DFT code that needed more memory, 20 runs (256 atoms): 364 to 2,156 s each on 16 vCPUs (AMD EPYC, Intel Xeon).", "r²SCAN+rVV10 relaxation in our DFT code, with the learned potential PET-MAD choosing the steps, 20 runs (256 atoms): 331 to 2,052 s each on 32 vCPUs (AMD EPYC, Intel Xeon).", "r²SCAN+rVV10 single point in our DFT code, with a search for lower electronic states, 21 runs (256 atoms): 287 to 1,858 s each on 16 vCPUs (AMD EPYC, AMD EPYC 9755, Intel Xeon).", "r²SCAN+rVV10 relaxation in our DFT code, with the learned potential PET-MAD choosing the steps (256 atoms): 1,914 s on 16 vCPUs (Intel Xeon).", "rev-vdW-DF2 single point in our DFT code, with a search for lower electronic states, 8 runs (256 atoms): 220 to 727 s each on 16 vCPUs (AMD EPYC, AMD EPYC 9755, Intel Xeon, Intel Xeon 6975P-C).", "RPBE single point in our DFT code, with a search for lower electronic states, 8 runs (256 atoms): 154 to 765 s each on 16 vCPUs (AMD EPYC, Intel Xeon, Intel Xeon 6975P-C).", "HSE06-D3(BJ) single point in our DFT code, with a search for lower electronic states, 8 runs (256 atoms): 33 to 57 s each on one H100."]}